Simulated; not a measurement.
{"formula": "RhIrAsO6", "space_group": "P-31c", "property": "electric field gradients and quadrupole couplings", "method": {"name": "r²SCAN", "program": "dft", "known_error": "These runs use the DFT code's usual PAW data, as the ground state did."}, "notes": ["The gradients are for atoms at rest. Vzz is the tensor's principal value of largest size. A coupling is the size of eQVzz/h, for the isotope's tabulated quadrupole moment Q (Stone, IAEA, INDC(NDS)-0833, 2021).", "Spin–orbit coupling is left out, which can move the gradients at and beside Ir. In our tests it moved some heavy elements' by next to nothing, and Bi's in Bi₂Se₃ by over half.", "The gradients are those of the magnetic state, whose order, uneven filling of the orbitals or slight distortion can give a site a gradient or an asymmetry that the structure's symmetry forbids. Where it makes a site's atoms differ, the largest is given. An NQR line leaves out the hyperfine field of that order, which would split it.", "The gradient at Ir depends on how its open d shell is filled, which spin–orbit coupling, left out here, can change. In our tests on four salts of Fe with nearly degenerate d orbitals, the splittings were mostly 1.6 to 3 times too large.", "The remaining notes are on the crystal's structure and ground state.", "Without a U, r²SCAN can turn an insulating oxide or halide with moments into a metal.", "The magnetic orders were compared without spin–orbit coupling, which is strong on Ir, and can change which is lowest.", "r²SCAN can give a metal moments that are too large, or that the real one lacks, and can choose the wrong order."], "caution": "Some of these results are doubtful; see the notes after them.", "structure": {"cell": {"a": 4.987, "c": 8.445}, "sites": [["Rh", "2b", 0, 0, 0], ["Ir", "2c", "1/3", "2/3", 0.25], ["As", "2d", "2/3", "1/3", 0.25], ["O", "12i", 0.0189, 0.3599, 0.6294]], "relaxed_in": "r²SCAN", "starting_structure": "a calculated one from the Alexandria database"}, "values": {"sites": {"Rh": {"Vzz_1e21_V_per_m2": -0.38, "asymmetry": 0.0}, "Ir": {"Vzz_1e21_V_per_m2": 12.7, "asymmetry": 0.0, "Vzz_axis": "along c", "isotope": "191Ir", "quadrupole_coupling_size_MHz": 250, "highest_NQR_line_MHz": 125}, "As": {"Vzz_1e21_V_per_m2": 2.32, "asymmetry": 0.0, "isotope": "75As", "quadrupole_coupling_size_MHz": 17.5, "highest_NQR_line_MHz": 8.74}, "O": {"Vzz_1e21_V_per_m2": -13.8, "asymmetry": 0.35, "isotope": "17O", "quadrupole_coupling_size_MHz": 8.52, "highest_NQR_line_MHz": 2.5}}}, "ground_state": {"method": "r²SCAN", "program": "dft", "energy_above_hull_meV_per_atom": 81, "magnetic_order": "ferromagnetic"}, "notes_on_the_results": {"notes": ["By Löwdin's projections in the DFT code, Ir's d orbitals hold 7.03 electrons, and dxy + dx²−y² − (dxz + dyz)/2 − dz² is −0.01, with z along the axis of Vzz. These counts move charge from anions to cations, so they compare only between sites with like neighbours, and to about 0.03 electron. A positive imbalance makes Vzz more positive, but uneven p orbitals, which aren't counted, often outweigh it.", "The gradient at Ir is less sure than the known error says.", "At Rh, As and O, a coarser mesh of k-points may change the gradient by up to a quarter, or by 0.04 × 10²¹ V/m² where it is small."]}, "run_times": {"this_property": ["r²SCAN single point with electric field gradients (18 atoms, 1,296 k-points, spin-polarised): 75 s on 16 vCPUs (Intel Xeon).", "r²SCAN single point with electric field gradients on a coarser k-mesh as a check (18 atoms, 600 k-points, spin-polarised): 3.9 min on 4 vCPUs (Intel Xeon).", "r²SCAN single point (18 atoms, 600 k-points, spin-polarised): 21 s on 16 vCPUs (AMD EPYC).", "Together these used 41 vCPU-minutes."]}}